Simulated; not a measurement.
{"step": "Al(CH3)3* → Al(CH3)2* + CH3*", "covered_by": "Al*, 16 in the cell, or 15.8 a nm²", "face": "RhAl(110)", "about": "Part of a network of reactions for the thermal atomic layer deposition of RhAl on itself. The slab was cut from the crystal at rev-vdW-DF2's lattice (a = 2.990 Å), and is 6.4 Å thick, with its lowest 50% of atoms held and Al and Rh outermost. In rev-vdW-DF2 it had the lowest surface energy of 8 endings of 5 low-index faces that aren't polar, each in its smallest cell, at chemical potentials midway between those of the film's equilibria with its two neighbouring solids. In rev-vdW-DF2's tests of this slab with Cl, CO and an adatom, a finer k-mesh than the energies' moved an energy of adsorption by up to 0.04 eV (2.3%), a wider cell (where the site was the same) by 0.009 eV (0.5%), and more held layers by 0.06 eV (3.7%), where the percentages are of those energies' mean size.", "method": "Plane-wave PAW DFT in our DFT code. rev-vdW-DF2 made the structures and vibrations, from starts that learned potentials proposed, and r²SCAN+rVV10, optB88-vdW and RPBE are single points on those structures. optB88-vdW is close kin to rev-vdW-DF2, so their agreement shows little. RPBE has no dispersion, so it binds large fragments too weakly, to the slab and to each other. A star marks what is adsorbed. Energies are electronic, with no zero-point energy unless they say so. PET-MAD ran with D3 dispersion. The slab is Al32Rh32, with its lowest 32 atoms held, in a cell of 1.01 nm² by 27.5 Å, with a dipole correction. Its k-mesh is 2×2 shifted for structures and 3×3 for energies, which are extrapolated from a Gaussian smearing of 0.2 eV. Each energy had a search for lower electronic states. rev-vdW-DF2's also tested for a magnet, and the other methods have spin only where it found one. In a bond or a structure the slab's atoms are marked (s) and the layer's (l), and z is from the slab's highest atom under the layer alone. Atoms count as bonded within 1.22 times the sum of their covalent radii plus 0.1 Å, and hollows of different stacking aren't told apart. Wavenumbers are with the slab held still, so by the reduced mass the stretch of a bond to one of its atoms is too low, by up to about half where that atom is much the lighter. The layer is held still too, so the stretch of a heavy atom's bond to one of its light atoms can be several times too low. The layer serves as the surface. Its atoms stay near their places in the lowest arrangement found in which all touch the slab, and none of the slab's moves by over about 1.8 Å. Each energy is taken against that layer alone. Whatever the equation names is added to the whole layer. Whether such a layer would form, or last at a process's temperature, isn't tested here. Each reactant and product is at its lowest found, in a cell of its own with the whole layer.", "the_layer_alone_in_rev-vdW-DF2": {"copies_by_their_bonds": {"Al to 1 Al and 1 Rh": 4, "Al to 1 Al and 2 Rh": 4, "Al to 2 Al and 1 Rh": 4, "Al to 2 Al": 2, "Al to 2 Al and 2 Rh": 2}, "contacts_of_bonding_length_between_copies": {"Al–Al": 48}}, "search": "The learned potential PET-MAD began 18 scans and 40 guesses with the bonds half made, and refined the lowest. DFT tried 3 of its lowest paths, and a lower one may exist. Moves between sites are taken to be faster than the step.", "known_errors": ["Against 15 barriers of small molecules on Ru, Rh, Ir and NiAl, derived from measurements (three are those of functionals that match molecular beams, one of them RPBE), the mean absolute error was 0.41 eV (46% of the mean size) in rev-vdW-DF2, 0.50 (55%) in r²SCAN+rVV10, 0.35 (39%) in optB88-vdW and 0.16 (18%) in RPBE. On average rev-vdW-DF2 put the 7 from the gas 0.56 eV (77%) too low, the 5 splittings on the surface 0.29 eV (31%) too low and the 3 recombinations 0.28 eV (22%) too high. In rev-vdW-DF2, 29 differences between them of over 0.2 eV (0.87 on average) were 58% off, and 86% had the right sign. So rev-vdW-DF2 missed our pass mark (0.2 eV and 25%, with differences under 50% off and 85% right in sign). RPBE met it. Trends between faces are barely tested. No measured case had a halogen, a precursor or a large ligand, or was on Mo or a silicide.", "In all 26 whole reactions that were checked against tabulated enthalpies (of metal halides, carbonyls and RuO₄), all four methods put the way from the gaseous precursor to the film too far uphill, by a mean 1.6 to 1.9 eV a molecule (47% to 57% of the mean size). Their spread doesn't show this error, and how it's shared among the steps is unknown.", "That check is of clean faces. Among spectators only two values were checked, water's binding among O on Ru and CO's barrier to burning among O on Rh (with 0.44 of a layer, against the measured 0.5), and the mean absolute error was 0.18 eV (20% of the mean size) in rev-vdW-DF2, 0.33 (37%) in r²SCAN+rVV10, 0.18 (21%) in optB88-vdW and 0.27 (30%) in RPBE. These are too few for a pass.", "A lower arrangement may exist. A fragment that is no step's reactant has seldom had such a start.", "Of 161 random states and tops on covered faces, a search twice as long from another seed found one lower by over 0.1 eV for 29 (18%), by 1.12 eV at most, and only a higher one for 25. It found one for 1 of the 2 that had none.", "In 14 random cases with no spin in the narrower cells, VASP's r²SCAN+rVV10 gave the saddles' heights over their two ends within 0.008 eV of this program's on average (1.0% of their mean size), and 0.04 eV at worst."], "outcome": "The top is a saddle that was converged on DFT's forces, with a negative curvature along its mode. DFT relaxations from its two sides gave the structures before and after it. Those could stop at 0.05 eV/Å, so either may be a shelf and no true minimum.", "top_above_the_reactants_eV": {"covered": {"rev-vdW-DF2": 0.08, "r²SCAN+rVV10": 0.11, "optB88-vdW": 0.08, "RPBE": 0.02, "range": "0.09 eV, of values near zero (0.03 eV without RPBE)"}, "clean": {"rev-vdW-DF2": 0.0, "r²SCAN+rVV10": -0.03, "optB88-vdW": 0.03, "RPBE": 0.02}}, "top_above_the_free_molecule_eV": {"covered": {"rev-vdW-DF2": -1.04, "r²SCAN+rVV10": -1.05, "optB88-vdW": -1.1, "RPBE": -0.24, "range": "0.86 eV, 100% of their mean size (0.06 eV without RPBE)", "signs": "agree"}, "clean": {"rev-vdW-DF2": -1.47, "r²SCAN+rVV10": -1.7, "optB88-vdW": -1.39, "RPBE": -0.4}}, "top_above_the_products_eV": {"covered": {"rev-vdW-DF2": 0.24, "r²SCAN+rVV10": 0.21, "optB88-vdW": 0.25, "RPBE": 0.34, "range": "0.13 eV, 50% of their mean size (0.04 eV without RPBE)"}, "clean": {"rev-vdW-DF2": 0.13, "r²SCAN+rVV10": 0.27, "optB88-vdW": 0.05, "RPBE": 0.07}}, "reaction_energy_eV": {"covered": {"rev-vdW-DF2": -0.16, "r²SCAN+rVV10": -0.11, "optB88-vdW": -0.17, "RPBE": -0.31, "range": "0.20 eV, 107% of their mean size (0.06 eV without RPBE)", "signs": "agree"}, "clean": {"rev-vdW-DF2": -0.13, "r²SCAN+rVV10": -0.29, "optB88-vdW": -0.01, "RPBE": -0.05}}, "rise_of_the_top_from_the_clean_face_eV": {"rev-vdW-DF2": 0.43, "r²SCAN+rVV10": 0.64, "optB88-vdW": 0.29, "RPBE": 0.16, "range": "0.48 eV, 126% of their mean size (0.35 eV without RPBE)", "signs": "agree"}, "rates": {"about": "By transition-state theory, at kT/h over the highest in free energy of the top and the two sides, with no tunnelling, diffusion or count of equivalent paths. Where two fragments meet, a constant is per site, and is to be multiplied by both coverages. The adsorbate's atoms vibrate harmonically on a rigid slab, with imaginary modes and those under 50 cm⁻¹ raised to that, which understates the entropy of what is loosely bound. They leave out the layer's own vibrations and the entropy of its arrangements.", "°C": [200, 300, 400], "forward": {"rev-vdW-DF2_zero_point_change_to_the_top_eV": -0.01, "rev-vdW-DF2_prefactor_over_the_top_at_300_°C_per_s": "5.8e+12", "log10_rate_constant_per_s": {"rev-vdW-DF2": [12.0, 12.1, 12.3], "r²SCAN+rVV10": [11.7, 11.9, 12.1], "optB88-vdW": [12.0, 12.2, 12.3], "RPBE": [12.6, 12.7, 12.7], "range": [0.9, 0.8, 0.6], "range_without_RPBE": [0.3, 0.3, 0.2]}}, "backward": {"rev-vdW-DF2_zero_point_change_to_the_top_eV": 0.0, "rev-vdW-DF2_prefactor_over_the_top_at_300_°C_per_s": "1.2e+12", "log10_rate_constant_per_s": {"rev-vdW-DF2": [9.5, 9.9, 10.3], "r²SCAN+rVV10": [9.8, 10.2, 10.4], "optB88-vdW": [9.4, 9.9, 10.2], "RPBE": [8.5, 9.1, 9.5], "range": [1.3, 1.1, 0.9], "range_without_RPBE": [0.4, 0.3, 0.2]}}, "from_the_gas": {"about": "Of an ideal gas that is trapped at every collision, and then either leaves or takes this step, on 15 sites a nm².", "collisions_per_site_and_s_at_10_Pa": [9500.0, 8600.0, 8000.0], "log10_chance_per_collision": {"rev-vdW-DF2": [0.0, 0.0, 0.0], "r²SCAN+rVV10": [0.0, 0.0, 0.0], "optB88-vdW": [0.0, 0.0, 0.0], "RPBE": [-3.2, -3.5, -3.6], "range": [3.2, 3.5, 3.6], "range_without_RPBE": [0.0, 0.0, 0.0]}}}, "in_rev-vdW-DF2": {"apart": {"Al(CH3)3*": "Al to 2 Al; C to 1 Al", "Al(CH3)2*": "Al to 3 Al; C to 1 Al", "CH3*": "C to 1 Al"}, "along_the_path": {"before": {"eV_against_the_top_on_the_structures_mesh": -0.06, "parting_Al1–C6_Å": 2.24, "bonded": "Al to 3 Al; C to 1 Al"}, "top": {"eV_against_the_top_on_the_structures_mesh": 0.0, "parting_Al1–C6_Å": 2.78, "bonded": "Al to 4 Al; C to 1 Al"}, "after": {"eV_against_the_top_on_the_structures_mesh": -0.02, "parting_Al1–C6_Å": 3.33, "bonded": "Al to 3 Al; C to 1 Al"}}, "at_the_top": {"bonds_to_the_slab_Å": {"Al1–Al(l)": [2.76, 2.95, 3.1, 3.14], "C6–Al(l)": [2.02]}, "own_bonds_Å": {"Al1–C2": 1.98, "Al1–C10": 1.98}, "bader_charge_e": -0.54, "bader_charges_e": {"Al1": 1.66, "C2": -0.71, "C6": -0.76, "C10": -0.71}, "work_function_eV": {"the_layer_alone": 4.21, "with_it": 4.18}, "wavenumbers_cm-1": "62i 45 75 88 117 126 133 141 150 157 187 213 441 544 554 580 603 626 652 658 705 1162 1168 1175 1380 1389 1394 1396 1399 1412 2912 2914 2917 2964 2988 2991 2996 2999 3018", "structure_Å": "Al1 0.00 0.00 4.64; C2 0.54 -1.66 5.58; H3 1.61 -1.88 5.43; H4 0.39 -1.53 6.67; H5 -0.03 -2.54 5.26; C6 -2.71 -0.22 5.24; H7 -3.66 -0.75 5.45; H8 -2.80 0.79 5.66; H9 -1.96 -0.78 5.81; C10 0.01 1.68 5.69; H11 -0.57 2.51 5.26; H12 -0.39 1.47 6.69; H13 1.05 2.04 5.81; Al(l) 2.03 0.95 2.44; Al(l) -0.73 1.63 2.29; Al(l) -2.75 -0.20 3.22; Al(l) 0.02 -0.83 2.01"}}, "notes": ["On the clean face, the Al–C distance is already 2.81 Å in the minimum before the saddle, which is past what counts as a bond."], "notes_on_the_results": {"doubts": ["CH3* moves an atom of the slab or the layer by 0.95 Å, so it doesn't simply lie on the face as that was cut.", "The top moves an atom of the slab or the layer by 0.85 Å, so it doesn't simply lie on the face as that was cut."]}, "run_times": ["a search for a fragment's layers with the learned potential PET-MAD (84 atoms): 952 s on 16 vCPUs (AMD EPYC).", "anneals by molecular dynamics, and relaxations with a learned potential, and not DFT (80 atoms): 127 s on one shared H100.", "relaxations with a learned potential, and not DFT (80 atoms): 1 s on one shared H100.", "rev-vdW-DF2 relaxation of a slab in our DFT code, 3 runs (80 atoms): 39 to 60 s each on 16 vCPUs (AMD EPYC).", "rev-vdW-DF2 single point on a slab in our DFT code, with a search for lower electronic states, 4 runs (80 to 93 atoms): 32 to 687 s each on 16 vCPUs (AMD EPYC, Intel Xeon).", "a search for a fragment's poses with the learned potential PET-MAD (93 atoms): 1,491 s on 16 vCPUs (Intel Xeon).", "a search for a step's saddles with the learned potential PET-MAD (93 atoms): 736 s on 16 vCPUs (AMD EPYC).", "rev-vdW-DF2 search for a saddle and its ends in our DFT code, with the learned potential PET-MAD choosing the steps (93 atoms): 513 s on 16 vCPUs (AMD EPYC).", "r²SCAN+rVV10 single point on a slab in our DFT code, with a search for lower electronic states, 2 runs (80 to 93 atoms): 125 to 458 s each on 16 vCPUs (AMD EPYC, Intel Xeon).", "optB88-vdW single point on a slab in our DFT code, with a search for lower electronic states, 2 runs (80 to 93 atoms): 44 to 57 s each on 16 vCPUs (AMD EPYC).", "RPBE single point on a slab in our DFT code, with a search for lower electronic states, 2 runs (80 to 93 atoms): 55 to 60 s each on 16 vCPUs (Intel Xeon).", "rev-vdW-DF2 force constants of an adsorbate by finite differences in our DFT code, 3 runs (93 atoms): 265 to 1,324 s each on 16 vCPUs (AMD EPYC, Intel Xeon)."]}